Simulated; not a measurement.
{"formula": "C22H18CoN2O10", "space_group": "P-1", "property": "band gap", "method": {"name": "HSE06, without phonons or spin–orbit coupling", "program": "dft", "known_error": "In our tests on 44 magnetic insulators of 3d metals, HSE06 missed the measured gap, mostly an edge of absorption, by 0.7 eV on average, and was usually too wide."}, "notes": ["The least direct gap is taken within one spin.", "Excitations within a partly filled d shell can absorb light far below this gap.", "Coordinates of k are in the reciprocal axes of the conventional cell.", "The remaining notes are on the crystal's structure and ground state.", "r²SCAN+rVV10 can choose the wrong magnetic order, or give one to a crystal that really has none."], "caution": "The crystal's structure or ground state is in some doubt; see the notes after the results.", "values": {"band_gap_eV": 3.05, "gap_type": "indirect, but nearly direct", "valence_top_at": "zone-boundary point k = (0.5, 0, −0.5)", "conduction_bottom_at": "zone-boundary point k = (0.5, 0, 0)", "least_direct_gap_eV": 3.06, "least_direct_gap_at": "zone-boundary point k = (0.5, 0, −0.5)"}, "structure": {"cell": {"a": 6.819, "b": 8.277, "c": 8.916, "alpha": 104.71, "beta": 90.8, "gamma": 103.54}, "sites": [["N", "2i", 0.028, 0.8465, 0.153], ["H", "2i", 0.0715, 0.6732, 0.6242], ["H", "2i", 0.1131, 0.388, 0.9968], ["H", "2i", 0.1232, 0.554, 0.8029], ["H", "2i", 0.156, 0.0665, 0.3231], ["H", "2i", 0.1765, 0.9205, 0.5302], ["H", "2i", 0.3138, 0.863, 0.8867], ["H", "2i", 0.3081, 0.0237, 0.8248], ["H", "2i", 0.4292, 0.1843, 0.4366], ["H", "2i", 0.4458, 0.6626, 0.049], ["Co", "1a", 0, 0, 0], ["C", "2i", 0.0265, 0.5856, 0.509], ["C", "2i", 0.0278, 0.6683, 0.3836], ["C", "2i", 0.0489, 0.325, 0.8789], ["C", "2i", 0.0531, 0.417, 0.7693], ["C", "2i", 0.1038, 0.9282, 0.2992], ["C", "2i", 0.1099, 0.8459, 0.4152], ["C", "2i", 0.3863, 0.2872, 0.1799], ["C", "2i", 0.4491, 0.4028, 0.343], ["C", "2i", 0.4576, 0.3232, 0.4619], ["C", "2i", 0.4948, 0.5835, 0.383], ["C", "2i", 0.4965, 0.315, 0.7335], ["O", "2i", 0.2006, 0.2219, 0.1497], ["O", "2i", 0.2236, 0.9305, 0.8614], ["O", "2i", 0.4185, 0.5933, 0.1287], ["O", "2i", 0.4139, 0.1608, 0.7023], ["O", "2i", 0.4762, 0.7415, 0.9096]], "relaxed_in": "r²SCAN+rVV10", "starting_structure": "a measured one from the Crystallography Open Database"}, "ground_state": {"method": "r²SCAN+rVV10", "program": "dft", "energy_above_hull_meV_per_atom": 185, "band_gap_eV": 1.42, "magnetic_order": "ferromagnetic", "kind_of_order_is_decided_in_this_method": false}, "notes_on_the_results": {"notes": ["Both edges belong to the minority spin.", "The remaining notes are on the crystal's structure and ground state.", "The magnetic order is undecided, since the lowest states are too close to rank with confidence."]}, "run_times": {"this_property": ["HSE06 single point with band energies (53 atoms, 18 k-points, bands at 9 k-points, spin-polarised): 2.6 min on 16 vCPUs (AMD EPYC)."]}}